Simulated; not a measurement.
{"formula": "TeO2", "space_group": "Pbca", "property": "point defect", "of": {"defect": "interstitial Li"}, "method": {"name": "HSE06 supercell at one k-point, with the atoms held where r²SCAN+rVV10 left them after a search in PBEsol, and corrected for its size", "program": "VASP 6.6.1, with our DFT code for the band gap and the permittivities, and pydefect 0.10.1 for the correction", "known_error": "This sort of defect wasn't checked systematically, but donors' levels deeper than 0.1 eV were 0.3 eV from measured ones on average, and anion vacancies' 0.5 eV."}, "notes": ["Charges from +1 to −1 were calculated, in a supercell of 96 atoms whose images lie 11.2 Å apart. There, at one mean-value k-point, away from Γ, VASP relaxed nine defect structures with PBEsol, and then, with r²SCAN+rVV10, the best at each charge that the defect held. A relaxation stops, often at its first step in the second functional, once it is predicted to gain under 4 meV more in the first or 8 meV in the second, and that gain is counted. One that runs out of steps may have up to 50 meV left. The size correction (after Kumagai and Oba) uses a static permittivity of 8 to 23 by axis.", "Only its likeliest places were calculated, so a lower one may have been missed. Only the nearest neighbours are listed, so longer bonds may be left out.", "The remaining notes are on the crystal's structure and ground state.", "A real form can lie above another if it is made at high pressure or temperature. DFT can also misrank two forms, as r²SCAN puts rutile above anatase, and hcp Co above bcc.", "The gap in r²SCAN+rVV10 is typically 20 to 30% too narrow, by our tests."], "caution": "Some of these results are doubtful; see the notes after them.", "structure": {"cell": {"a": 5.359, "b": 5.61, "c": 12.159}, "sites": [["Te", "8c", 0.0205, 0.123, 0.1177], ["O", "8c", 0.139, 0.1697, 0.9715], ["O", "8c", 0.2137, 0.0808, 0.6666]], "relaxed_in": "r²SCAN+rVV10", "starting_structure": "a measured one from the Crystallography Open Database"}, "values": {"host_band_gap_eV": 3.29, "stable_charges": null, "transition_levels": null}, "ground_state": {"method": "r²SCAN+rVV10", "program": "our DFT code", "energy_above_hull_meV_per_atom": 7, "magnetic_order": "none"}, "notes_on_the_results": {"notes": ["VASP then ran HSE06 on three of the defect's structures and on the perfect cell, with the atoms held. Those are the states that were stable in r²SCAN or might become so, and the hybrid hasn't tested any other charge. The valence-band top is the perfect cell's highest level, moved by r²SCAN's step from its k-point to the true top, and the gap of 3.3 eV is HSE06's by our DFT code. These values leave out spin–orbit coupling, which narrows the ground state's gap by 0.07 eV.", "The study in r²SCAN has these doubts. A charge more negative than 0 would be unusual for this defect, and isn't counted. Whether a charge more negative than 0 is stable isn't known, since that turns on an energy that this method can't give. The hybrid ran only on its structures, so a level beside a charge of −1 isn't settled here either.", "As the Fermi level rises through the gap, the defect's charge seems to go from +1 to −1. (+1/−1) isn't settled: at a charge of 0, the study in r²SCAN, with self-interaction taken out, traps its electron, and the hybrid binds it less than that study does, and by under 0.6 eV if at all, on a structure from that study. Whatever that state's energy, the charges +1 and −1 cross 3.11 eV above the valence-band top and 0.18 eV below the conduction-band bottom, so the donor level is at least that deep. The charge of −1 may not be stable at all, since the state at a charge of 0 may lie lower.", "Counting from the valence-band top, the study from r²SCAN+rVV10's energies, in the same gap, has (+1/0) at 2.95 eV; (0/−1) unsettled at 3.04 eV. That study's energy at a charge of 0 isn't plain r²SCAN's, whose self-interaction tends to spread a carrier. The trapped electron's energy is taken from its orbital, as calculated in the same structure without that carrier. Not all of that study's levels are settled.", "At a charge of +1, it has 6 O at 1.99 to 2.21 Å. At a charge of −1, it has 4 O at 1.91 to 1.98 Å, and one Te atom has moved 0.8 Å away from it.", "With self-interaction taken out, the study in r²SCAN traps an electron 0.34 eV from the conduction-band bottom, at a charge of 0. Methods can differ by half an eV or more on such a carrier, even on one structure.", "At a charge of −1 the defect has more electrons than its kind usually holds. The extra electrons may be trapped on the host's atoms beside it, and no run shows whether they would be lower if trapped far away.", "These further numbers aren't settled. A state at a charge of 0 isn't counted, since a carrier is bound less than in r²SCAN with its self-interaction taken out. If it is counted, then by HSE06's own states, at +1, 0 and −1, (+1/0) lies 0.15 eV inside the conduction band.", "HSE06 often makes so wide a gap too narrow, by a few tenths of an eV or, in the widest, by over 2 eV, so levels may lie further from one edge or both than is given, and one just inside the true gap may be missed.", "The remaining notes are on the crystal's structure and ground state.", "The crystal lies 7 meV per atom above another structure of this formula, a measured one (COD 1530871) in space group P4_32_12, whose strongest bonds, judged by their lengths, form a three-dimensional network."]}, "run_times": {"this_property": ["Our DFT code, r²SCAN single point, 2 runs (24 atoms): 9 s (24 k-points) and 24 s (100 k-points) on 4 vCPUs (AMD EPYC).", "Our DFT code, r²SCAN single point with band energies (24 atoms, 24 k-points, bands at 70 k-points): 13 s on 16 vCPUs (AMD EPYC).", "Our DFT code, r²SCAN single point with band energies, 2 runs (24 atoms): 12 s (24 k-points, bands at 12 k-points) and 24 s (64 k-points, bands at 4 k-points) on 4 vCPUs (AMD EPYC).", "Our DFT code, HSE06 single point with band energies (24 atoms, 24 k-points, bands at 1 k-point): 91 s on 16 vCPUs (AMD EPYC).", "Our DFT code, r²SCAN DFPT Γ-point phonons, permittivity and Born charges with their ground state (24 atoms, 48 k-points, further k-points of its own for the field's response): 84 s on 16 vCPUs (AMD EPYC).", "pydefect, finite-size charge corrections, 16 runs: 2 to 7 s each on 4 vCPUs (AMD EPYC), summing to 60 s.", "Its runs, timed or not, include those on the perfect crystal, and the semilocal search for the defect's structures."]}}